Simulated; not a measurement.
{"formula": "CuCr2O6", "space_group": "P-1", "property": "magnetic ordering temperature, exchange couplings and magnons", "method": {"name": "r²SCAN linear response, with a classical Monte Carlo", "program": "The DFT code and UppASD 6.0.2"}, "notes": ["These values belong to the calculated collinear order, which may well not be the real one, and another order would have others.", "The spins are turned slightly, with all the electrons free to relax, and the energy is mapped on E = −Σ J e·e over pairs of unit vectors, so a positive J favours parallel spins.", "The response leaves out the U with which the crystal was relaxed.", "The model leaves out anisotropy, which can hold a collinear order against a small gain.", "The Curie–Weiss temperature is much rougher than an ordering temperature, and can have the wrong sign where couplings compete.", "A coupling's neighbours are the number of such pairs that an atom of its first site has, on average.", "The remaining notes are on the crystal's structure and ground state.", "In our tests on ten oxides and oxychlorides of divalent Cu, the gap in r²SCAN with a U missed measured ones by 0.4 eV on average, and was from 1.0 too narrow to 0.4 too wide.", "r²SCAN+U can choose the wrong magnetic order, or give one to a crystal that really has none."], "caution": "Some of these results are doubtful; see the notes after them.", "structure": {"cell": {"a": 3.656, "b": 5.006, "c": 6.4, "alpha": 77.82, "beta": 86.59, "gamma": 74.23}, "sites": [["Cu", "1a", 0, 0, 0], ["Cr", "2i", 0.214, 0.529, 0.6777], ["O", "2i", 0.1003, 0.8343, 0.7425], ["O", "2i", 0.2557, 0.516, 0.3854], ["O", "2i", 0.3098, 0.252, 0.8844]], "relaxed_in": "r²SCAN+U (U = 3 eV on Cu and 1 eV on Cr)", "starting_structure": "a guess, made by putting other elements into another crystal's structure, and relaxing or resizing it with learned potentials"}, "values": {"neel_temperature_K": null, "mean_field_temperature_K": 335, "curie_weiss_temperature_K": -119, "model_keeps_the_order": false, "magnon_bandwidth_meV": null, "mean_spins_with_what_they_induce_μB": {"Cu": 0.64, "Cr": 0.85}, "chief_couplings": [{"pair": "Cr–Cr", "distance_Å": 2.94, "neighbours": 1, "spins": "parallel", "J_meV": 6.5}, {"pair": "Cr–Cr", "distance_Å": 3.0, "neighbours": 1, "spins": "parallel", "J_meV": 3.6}, {"pair": "Cr–Cr", "distance_Å": 3.66, "neighbours": 2, "spins": "parallel", "J_meV": 9.0}, {"pair": "Cr–Cr", "distance_Å": 4.31, "neighbours": 1, "spins": "opposed", "J_meV": -2.5}, {"pair": "Cr–Cr", "distance_Å": 5.94, "neighbours": 1, "spins": "parallel", "J_meV": 3.3}, {"pair": "Cu–Cr", "distance_Å": 3.24, "neighbours": 2, "spins": "opposed", "J_meV": -45.8}, {"pair": "Cu–Cr", "distance_Å": 3.36, "neighbours": 2, "spins": "parallel", "J_meV": 0.26}, {"pair": "Cu–Cr", "distance_Å": 3.71, "neighbours": 2, "spins": "opposed", "J_meV": -1.8}, {"pair": "Cu–Cu", "distance_Å": 3.66, "neighbours": 2, "spins": "parallel", "J_meV": 1.8}]}, "ground_state": {"method": "r²SCAN+U", "program": "dft", "energy_above_hull_meV_per_atom": 88, "magnetic_order": "antiferromagnetic", "kind_of_order_is_decided_in_this_method": false}, "notes_on_the_results": {"notes": ["In this calculation it is an insulator, with a gap of 0.37 eV. That is judged on a k-mesh, between whose points so narrow a gap may close.", "All of one atom's couplings add up to: Cu +92.8, Cr +82.2 meV. In such a sum each counts as positive where it favours this order. The model fades them out between 7 and 14 Å, and each sum is of the faded ones, though the chief couplings are given whole. In the model, parallel spins lie 64 meV per spin above this order, with the structure held.", "Cooling periodic samples in UppASD finds nothing that counts as another order, but minimising the model's energy in our own scripts finds a coplanar state, such as a spiral, 0.13 meV per spin below this order. That gain is 0.3% of that state's energy. In that state the Cr–Cr pairs at 4.31 Å that are opposed in this order have a mean cosine of −0.17, and the Cr–Cr pairs at 5.01 Å that are opposed in this order have a mean cosine of −0.16.", "In a classical Monte Carlo (UppASD) a sample that wasn't shaped for the lower state orders at 67 K, against 335 K in mean field. Since that state isn't the collinear order that was calculated, only the mean-field figure, which is nearly the same for both, is given as a value. In one direction the order has next to no stiffness, so the Monte Carlo's figure depends much on the shape of the sample that was simulated, and isn't given as a value.", "The response is on a k-mesh of 144 points, with a smearing of 0.05 eV.", "With the same couplings, quantum spins that all had one S would have mean-field and Curie–Weiss temperatures (S + 1)/S times as large as these classical ones. But the model's moments differ in size, and if the real spins do too, no such factor holds.", "For Cr, Mn, Fe and Ni, r²SCAN's couplings are usually too strong (judging by Alaei et al., arXiv:2504.15764). Classical spins order too low, which partly hides that in the temperature.", "On Cu, r²SCAN's magnons are probably too high, as Sr₂CuO₂Cl₂'s are by nearly half.", "The remaining notes are on the crystal's structure and ground state.", "The magnetic order is undecided, since the lowest states are too close to rank with confidence."]}, "run_times": {"this_property": ["r²SCAN single point (18 atoms, 84 k-points, spin-polarised, light settings): 18 s on 16 vCPUs (AMD EPYC).", "r²SCAN single point with exchange couplings (18 atoms, 144 k-points, spin-polarised): 4.5 min on 16 vCPUs (Intel Xeon).", "UppASD, classical Heisenberg Monte Carlo temperature scan with the model's ground state (6 spins and 924 couplings per cell, supercells of some thousands of spins): 7.7 min on 2 vCPUs (AMD EPYC).", "Together these used 91 vCPU-minutes."]}}